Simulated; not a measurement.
{"material": "amorphous Sn₆₇Al₃₃ oxide", "nominal_atomic_percent": {"Al": 11.64, "O": 64.73, "Sn": 23.63}, "how_its_cells_were_made": "The learned potential PET-MAD-S 1.6 cooled 6 melts of about 102 atoms (starting temperature 3400 to 4000 K) at 75 to 88 K/ps, with its pressure corrected to DFT's, to 45% of their starting temperature, and then to 300 K in a few ps. VASP, in r²SCAN+rVV10 without spin, then relaxed each glass's atoms and volume at 0 K. Springs kept the hot anions from pairing. So fast a quench leaves more disorder than a real glass has, and the composition may really crystallise or unmix.", "cells": 6, "density": {"method": "The volume that VASP's r²SCAN+rVV10 gave after the learned potential's quench.", "known_error": "It was 4% from the measured density (root mean square) in 45 oxide glasses and dense films.", "g_per_cm3": 5.83}, "thermal_conductivity": {"method": "Calculated by the harmonic theory of Allen and Feldman, in r²SCAN+rVV10 without spin, by our plane-wave PAW DFT code. That relaxed each cell's atoms again at its volume, to 0.003 eV/Å, and found its force constants by perturbation theory, at 500 eV and Γ. They were interpolated to 4×4×4 wavevectors, with the long-ranged forces of the Born charges. A mode's diffusivity sums its couplings to the others by the heat flux, and we gave that sum's delta function a Gaussian's standard deviation of 1.2 to 1.3 meV, which is four spacings of the lower half of the modes. The modes have Bose–Einstein statistics, and the structure is frozen at every temperature. Anharmonicity, the long free paths of sound waves, any electrons' heat and a film's interfaces are left out.", "known_error": "It usually reads low, and it failed its check on films. For about 55 bulk oxide glasses at room temperature, it gave a median 0.8 of the measured value, and 0.65 to 1.1 for eight in ten. About a quarter of those were measured as diffusivities, which we multiplied by our own heat capacities. For 19 oxide and nitride films the median was 0.8 too, but that range was 0.5 to 1.6, and it predicted the changes between one laboratory's films no better than assuming none. In–Zn and In–Ga–Zn oxides read 0.45 to 0.75, and no oxide of Hf or Zr could be checked. Other temperatures are nearly unchecked, and the cold values can be much lower still, as Si₃N₄'s was at 100 K.", "numerical_tests": "In tests on three to fourteen oxide cells each, other k-points, a higher cutoff or HSE06 moved the value at 300 K by under 2%. Twice the atoms moved Al₂O₃'s by 2%, and SiO₂'s by −1 ± 8%. VASP's force constants, with our own sum, agreed within 3% in two cells.", "at_300_k_w_per_m_k": 0.89, "its_standard_error_over_the_cells": 0.02, "by_cell_at_300_k_w_per_m_k": {"1": 0.821, "2": 0.916, "3": 0.932, "4": 0.839, "5": 0.861, "6": 0.969}, "thermal_diffusivity_at_300_k_mm2_per_s": 0.352, "by_temperature_w_per_m_k": {"100 K": 0.42, "150 K": 0.596, "200 K": 0.726, "250 K": 0.821, "300 K": 0.89, "400 K": 0.976, "500 K": 1.02, "600 K": 1.05}}, "minimum_thermal_conductivity": {"method": "Cahill and Pohl's formula, for comparison, with the speeds of sound from Voigt's averages of VASP's r²SCAN+rVV10 elastic constants. For those a learned potential proposed how the ions follow a strain.", "known_error": "For about 75 oxides and nitrides, the value at 300 K was a median 1.0 times the measured one, and 0.7 to 1.6 for eight in ten. Such cells' Young's moduli average about a fifth under the measured ones, so the speeds are probably a tenth low.", "longitudinal_and_transverse_speeds_km_per_s": [6.01, 3.16], "at_300_k_w_per_m_k": 1.1, "at_high_temperature_w_per_m_k": 1.3}, "thermodynamics": {"method": "Our harmonic sums over the same r²SCAN+rVV10 modes of our DFT code, at constant volume.", "known_error": "They weren't checked against measurements. They leave out anharmonicity, expansion, the glass transition and the configurational entropy.", "heat_capacity_j_per_g_k": {"100 K": 0.159, "150 K": 0.252, "200 K": 0.328, "250 K": 0.388, "300 K": 0.433, "400 K": 0.491, "500 K": 0.525, "600 K": 0.546}, "vibrational_entropy_at_300_k_j_per_k_and_mole_of_atoms": 17.3, "zero_point_energy_mev_per_atom": 75.6}, "vibrations": {"method": "Our sums over the same harmonic r²SCAN+rVV10 modes and Allen–Feldman diffusivities of our DFT code, with the cells pooled. A participation ratio is 1 where all atoms share a mode's energy equally.", "known_error": "They weren't checked against measurements. In four cells of various glasses, VASP's wavenumbers agreed within about 5 cm⁻¹ (root mean square). So small a cell describes the lowest band poorly, and overstates a localised mode's participation ratio.", "columns": ["per cent of the modes", "their mean diffusivity in mm²/s", "per cent of the conductivity at 300 K", "their mean participation ratio at Γ", "per cent of the infrared intensity at Γ, by the Born charges of every cell"], "by_wavenumber_per_cm": {"0 to 50": [0.9, 1.243, 4.4, 0.13, 0.0], "50 to 100": [5.0, 0.596, 11.6, 0.21, 0.9], "100 to 150": [8.1, 0.47, 14.6, 0.26, 1.4], "150 to 200": [8.4, 0.418, 13.0, 0.35, 2.6], "200 to 250": [8.3, 0.361, 10.8, 0.4, 5.9], "250 to 300": [7.7, 0.322, 8.5, 0.4, 7.4], "300 to 350": [7.0, 0.289, 6.6, 0.39, 7.0], "350 to 400": [6.8, 0.286, 5.9, 0.37, 7.5], "400 to 450": [6.5, 0.271, 5.0, 0.36, 7.9], "450 to 500": [6.5, 0.282, 4.8, 0.34, 9.0], "500 to 550": [6.0, 0.277, 4.0, 0.32, 11.2], "550 to 600": [5.6, 0.274, 3.3, 0.31, 11.3], "600 to 650": [5.7, 0.246, 2.7, 0.28, 8.3], "650 to 700": [4.9, 0.233, 2.0, 0.24, 5.7], "700 to 750": [4.7, 0.2, 1.5, 0.2, 5.6], "750 to 800": [4.0, 0.175, 1.0, 0.14, 3.9], "800 to 850": [2.3, 0.114, 0.3, 0.08, 2.4], "850 to 900": [1.2, 0.063, 0.1, 0.04, 1.3], "900 to 950": [0.5, 0.038, 0.0, 0.03, 0.7]}}, "dielectric_response": {"method": "Perturbation theory in r²SCAN+rVV10 by our DFT code, on a shifted 2×2×2 mesh, with the ions' part from the harmonic modes at Γ. One soft mode can dominate that part in a cell, so these are medians over every cell.", "known_error": "These weren't themselves checked against measurements. In 356 oxide cells both constants were a median 2% above those of a method in VASP, whose static constant erred by about 25% against measured oxides. That one was 1.6 to 1.8 times too high for five of nine films with much La or Zr, and only 0.4 to 0.6 of the four highest measured constants, those of Nb₂O₅, SrTa₂O₆, LaLuO₃ and a bismuth borate.", "electronic_dielectric_constant": 3.92, "static_dielectric_constant": 13.2, "mean_born_charges_e": {"Al": 2.99, "O": -2.03, "Sn": 4.08}}, "run_times": ["r²SCAN+rVV10 relaxation, perturbation theory with a field and Allen–Feldman sums in our DFT code, 6 runs (102 atoms): 460 to 551 s each on 16 vCPUs (AMD EPYC)."]}